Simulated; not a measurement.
{"series": "β-Hydride elimination from OMe in Si(OMe)3Z, in the gas", "what_changes": "the ligand Z, which stays", "about": "These values are gathered from the members' own records, and the series may have further members that aren't given here. A pair of members is compared in the methods that have both. The methods disagree on it if two put it in opposite orders, each by more than any stated margin, and it's otherwise too close to tell if one is within that margin. Signs are counted likewise. A percentage is null where the mean size is within the margin. Agreement between methods doesn't show that they're right.", "quantities": [{"quantity": "the reaction's enthalpy at 298 K, in kJ/mol", "methods_and_checks": ["Single points, in Gaussian bases, on PBE0-D3(BJ) structures, with shared vibrational and spin–orbit terms. CCSD(T) is in a triple-zeta basis, with MP2's correction to quadruple zeta. A member may never have been made. The check that follows covers only the members that are marked as within it. On 16 measured enthalpies of reductive elimination (of H2, CH4, SiH4 or a halogen, mostly from groups 13 and 14), ωB97M-V is off by a mean of 11 kJ/mol (3.7%), and passes the marks that were set beforehand."], "members": [{"member": "SiMe(OMe)3 (Z = Me)", "ωB97M-V": 206.1, "PBE0-D3(BJ)": 209.9, "r²SCAN-D4": 211.2, "ωB97M(2)": 202.1, "CCSD(T)": 203.8}, {"member": "Si(nPr)(OMe)3 (Z = nPr, propyl)", "ωB97M-V": 206.4, "PBE0-D3(BJ)": 210.1, "r²SCAN-D4": 211.5, "ωB97M(2)": 202.4, "CCSD(T)": 204.1}, {"member": "SiPh(OMe)3 (Z = Ph)", "ωB97M-V": 207.0, "PBE0-D3(BJ)": 210.6, "r²SCAN-D4": 212.1, "ωB97M(2)": 203.0, "CCSD(T)": 204.8}, {"member": "Si(OMe)4 (Z = OMe, methoxo)", "ωB97M-V": 207.7, "PBE0-D3(BJ)": 211.4, "r²SCAN-D4": 212.8, "ωB97M(2)": 203.6, "CCSD(T)": 205.7}], "agreement": {"margin": 4.0, "all methods": {"on_each_member's_sign": {"agree": 4, "disagree": 0}, "on_each_pair's_order": {"agree": 0, "disagree": 0, "too_close_to_tell": 6}}, "PBE0-D3(BJ) against ωB97M-V": {"on_each_member's_sign": {"agree": 4, "disagree": 0}, "on_each_pair's_order": {"agree": 0, "disagree": 0, "too_close_to_tell": 6}, "mean_difference": 3.7, "mean_absolute_difference_as_percent_of_the_mean_size": 1.8, "mean_absolute_difference_in_changes_between_members_as_percent_of_their_mean_size": null}, "r²SCAN-D4 against ωB97M-V": {"on_each_member's_sign": {"agree": 4, "disagree": 0}, "on_each_pair's_order": {"agree": 0, "disagree": 0, "too_close_to_tell": 6}, "mean_difference": 5.1, "mean_absolute_difference_as_percent_of_the_mean_size": 2.5, "mean_absolute_difference_in_changes_between_members_as_percent_of_their_mean_size": null}, "ωB97M(2) against ωB97M-V": {"on_each_member's_sign": {"agree": 4, "disagree": 0}, "on_each_pair's_order": {"agree": 0, "disagree": 0, "too_close_to_tell": 6}, "mean_difference": -4.02, "mean_absolute_difference_as_percent_of_the_mean_size": 1.9, "mean_absolute_difference_in_changes_between_members_as_percent_of_their_mean_size": null}, "CCSD(T) against ωB97M-V": {"on_each_member's_sign": {"agree": 4, "disagree": 0}, "on_each_pair's_order": {"agree": 0, "disagree": 0, "too_close_to_tell": 6}, "mean_difference": -2.2, "mean_absolute_difference_as_percent_of_the_mean_size": 1.1, "mean_absolute_difference_in_changes_between_members_as_percent_of_their_mean_size": null}}}, {"quantity": "the saddle point's enthalpy over the separate reactants at 298 K, in kJ/mol", "methods_and_checks": ["Single points, in Gaussian bases, on PBE0-D3(BJ) structures, with shared vibrational and spin–orbit terms. CCSD(T) is in a triple-zeta basis, with MP2's correction to quadruple zeta. A member may never have been made. The check that follows covers only the members that are marked as within it. A check on 9 measured activation energies (of β-hydride elimination from alkyls of B, Al and Ga, and of the decay of SiH4, Si2H6 and GeH4) missed its marks, as only 5 gave a saddle in PBE0. With ωB97M-V added for such saddles, 9 of the same cases give one, and ωB97M-V is off by a mean of 10 kJ/mol (6.3%), and most on Si2H6, whose saddle lies under its products. Its changes between like molecules are 83% off, and too few are clear for a verdict."], "members": [{"member": "SiMe(OMe)3 (Z = Me)", "ωB97M-V": 302.8, "PBE0-D3(BJ)": 292.0, "r²SCAN-D4": 285.0, "ωB97M(2)": 305.8, "CCSD(T)": 310.5}, {"member": "Si(nPr)(OMe)3 (Z = nPr, propyl)", "ωB97M-V": 300.8, "PBE0-D3(BJ)": 290.7, "r²SCAN-D4": 283.8, "ωB97M(2)": 304.2, "CCSD(T)": 308.7}, {"member": "SiPh(OMe)3 (Z = Ph)", "ωB97M-V": 307.1, "PBE0-D3(BJ)": 296.0, "r²SCAN-D4": 289.7, "ωB97M(2)": 309.3, "CCSD(T)": 313.9}, {"member": "Si(OMe)4 (Z = OMe, methoxo)", "ωB97M-V": 320.6, "PBE0-D3(BJ)": 310.5, "r²SCAN-D4": 305.2, "ωB97M(2)": 323.9, "CCSD(T)": 327.9}], "agreement": {"margin": 4.0, "all methods": {"on_each_member's_sign": {"agree": 4, "disagree": 0}, "on_each_pair's_order": {"agree": 4, "disagree": 0, "too_close_to_tell": 2}}, "PBE0-D3(BJ) against ωB97M-V": {"on_each_member's_sign": {"agree": 4, "disagree": 0}, "on_each_pair's_order": {"agree": 4, "disagree": 0, "too_close_to_tell": 2}, "mean_difference": -10.5, "mean_absolute_difference_as_percent_of_the_mean_size": 3.4, "mean_absolute_difference_in_changes_between_members_as_percent_of_their_mean_size": 5.8}, "r²SCAN-D4 against ωB97M-V": {"on_each_member's_sign": {"agree": 4, "disagree": 0}, "on_each_pair's_order": {"agree": 5, "disagree": 0, "too_close_to_tell": 1}, "mean_difference": -16.9, "mean_absolute_difference_as_percent_of_the_mean_size": 5.5, "mean_absolute_difference_in_changes_between_members_as_percent_of_their_mean_size": 11.9}, "ωB97M(2) against ωB97M-V": {"on_each_member's_sign": {"agree": 4, "disagree": 0}, "on_each_pair's_order": {"agree": 4, "disagree": 0, "too_close_to_tell": 2}, "mean_difference": 2.97, "mean_absolute_difference_as_percent_of_the_mean_size": 1.0, "mean_absolute_difference_in_changes_between_members_as_percent_of_their_mean_size": 6.1}, "CCSD(T) against ωB97M-V": {"on_each_member's_sign": {"agree": 4, "disagree": 0}, "on_each_pair's_order": {"agree": 4, "disagree": 0, "too_close_to_tell": 2}, "mean_difference": 7.42, "mean_absolute_difference_as_percent_of_the_mean_size": 2.4, "mean_absolute_difference_in_changes_between_members_as_percent_of_their_mean_size": 5.8}}}]}